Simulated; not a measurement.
{"formula": "MgNiCu2", "space_group": "P4/mmm", "property": "Bader charges", "method": {"name": "r²SCAN, with Bader's analysis of the density", "program": "our DFT code", "known_error": "In our tests on over 100 crystals, our DFT code's and VASP's mean charges of an element differed by 0.01 e in the median, and by about 0.3 e at most, in perchlorates, where our DFT code's match a calculation with all the electrons."}, "notes": ["A Bader charge is not an oxidation state: in a salt it's usually smaller, and in an alloy it also counts how the atoms share the space.", "Our own script averages the atoms' charges, and gives any maximum of the density on a bond between two like atoms of a non-metal or metalloid to those atoms.", "Electrons between the atoms, as in an electride, count as an atom's unless the density has a maximum there."], "structure": {"cell": {"a": 3.644, "c": 3.719}, "sites": [["Mg", "1a", 0, 0, 0], ["Ni", "1c", 0.5, 0.5, 0], ["Cu", "2e", 0, 0.5, 0.5]], "relaxed_in": "r²SCAN", "starting_structure": "a calculated one from the Alexandria database"}, "values": {"mean_charges_e": {"Mg": 1.58, "Ni": -0.61, "Cu": -0.49}, "mean_basin_volumes_Å3": {"Mg": 5.0, "Ni": 15.1, "Cu": 14.6}}, "ground_state": {"method": "r²SCAN", "program": "our DFT code", "energy_above_hull_meV_per_atom": 53, "magnetic_order": "none"}, "run_times": {"this_property": ["Our DFT code, r²SCAN single point with Bader charges (4 atoms, 4,056 k-points): 26 s on 4 vCPUs (AMD EPYC)."]}}